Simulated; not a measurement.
{"formula": "Cs2CO3", "space_group": "P2_1/c", "property": "Bader charges", "method": {"name": "r²SCAN, with Bader's analysis of the density", "program": "our DFT code", "known_error": "In our tests on over 100 crystals, our DFT code's and VASP's mean charges of an element differed by 0.01 e in the median, and by about 0.3 e at most, in perchlorates, where our DFT code's match a calculation with all the electrons."}, "notes": ["A Bader charge is not an oxidation state: in a salt it's usually smaller, and in an alloy it also counts how the atoms share the space.", "Our own script averages the atoms' charges, and gives any maximum of the density on a bond between two like atoms of a non-metal or metalloid to those atoms.", "The remaining notes are on the crystal's structure and ground state.", "The gap in r²SCAN is typically 20 to 30% too narrow, by our tests."], "structure": {"cell": {"a": 6.105, "b": 10.106, "c": 8.301, "beta": 97.15}, "sites": [["Cs", "4e", 0.2453, 0.1976, 0.4857], ["Cs", "4e", 0.2528, 0.5886, 0.3324], ["C", "4e", 0.2675, 0.5708, 0.7389], ["O", "4e", 0.1331, 0.606, 0.8395], ["O", "4e", 0.2458, 0.044, 0.1688], ["O", "4e", 0.4252, 0.6487, 0.7073]], "relaxed_in": "r²SCAN", "starting_structure": "a calculated one from the Materials Project"}, "values": {"mean_charges_e": {"Cs": 0.88, "C": 2.28, "O": -1.35}, "mean_basin_volumes_Å3": {"Cs": 35.2, "C": 3.7, "O": 17.4}}, "ground_state": {"method": "r²SCAN", "program": "our DFT code", "energy_above_hull_meV_per_atom": 0, "magnetic_order": "none"}, "run_times": {"this_property": ["Our DFT code, r²SCAN single point with Bader charges (24 atoms, 80 k-points): 19 s on 16 vCPUs (AMD EPYC)."]}}